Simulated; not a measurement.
{"formula": "K4SnO3", "space_group": "Pbca", "property": "relaxed structure and formation energy", "method": {"name": "r²SCAN", "program": "dft", "known_error": "On oxides and halides in our tests, it missed measured formation enthalpies by 0.07 eV per atom and volumes by 1% on average. Its competing phases and elements may have used any of our builds. Put on one zero, their energies agreed within 0.13 meV per atom in nine of ten, but about one magnetic run in fifty ended in another state."}, "notes": ["A learned potential took the relaxation's first steps, and DFT finished it. No distortion of lower symmetry was looked for, except any that an order of spins or orbitals brings, so the crystal may be unstable against one.", "The values with spin–orbit coupling rest on a further run, with no atom moved. All the others leave it out.", "The hull is built from a list of measured and predicted phases of these elements, in the same method. Most of those were relaxed by a learned potential and then loosely by DFT, which in a few left the potential's cell as it was.", "A label such as K1 counts that element's sites, in the structure's order.", "The formation energy is relative to bcc K, grey Sn and O₂ molecules.", "The gap in r²SCAN is typically 20 to 30% too narrow, by our tests."], "values": {"formation_energy_eV_per_atom": -1.48, "energy_above_hull_meV_per_atom": 0, "cohesive_energy_eV_per_atom": 3.38, "band_gap_eV": 2.57, "gap_is_direct": true, "least_direct_gap_eV": 2.57, "density_g_per_cm3": 3.13, "volume_Å3_per_atom": 21.43, "magnetic_order": "none", "formation_energy_with_spin_orbit_eV_per_atom": -1.478, "band_gap_with_spin_orbit_eV": 2.57, "least_direct_gap_with_spin_orbit_eV": 2.57, "dimensions_of_bonding": 3, "is_polar": false, "nearest_neighbours_Å": {"Sn–O": 2.05, "K–O": 2.62}, "neighbours": {"K1": "3 O (1 at 2.70, 1 at 2.73 and 1 at 2.83 Å) [KO₃, with angles of 97, 120 and 126°]", "K2": "3 O (1 at 2.62, 1 at 2.65 and 1 at 2.74 Å) [KO₃, with angles of 99, 106 and 122°]", "K3": "4 O at 2.64 to 2.78 Å [KO₄, with angles of 71 to 132°; 1 more O at 3.43 Å]", "K4": "5 O at 2.68 to 2.95 Å", "Sn": "3 O (1 at 2.05 and 2 at 2.06 Å) [SnO₃ trigonal pyramid]", "O1, O2 and O3": "1 Sn at 2.05 to 2.06 Å and 5 K at 2.62 to 2.95 Å"}, "shortest_distances_of_other_pairs_Å": {"K–K": 3.27, "K–Sn": 3.36}, "lowest_mixture_of_other_formulas": [{"formula": "K6Sn2O5", "space_group": "P-1", "share_of_atoms": 0.812, "formation_energy_eV_per_atom": -1.521, "structure_is_by_analogy": true}, {"formula": "K2O", "space_group": "Fm-3m", "share_of_atoms": 0.188, "formation_energy_eV_per_atom": -1.167, "structure_is_from": "the Materials Project"}], "energy_above_that_mixture_meV_per_atom": -25}, "structure": {"cell": {"a": 6.475, "b": 11.212, "c": 18.892}, "sites": [["K", "8c", 0.0455, 0.1121, 0.2032], ["K", "8c", 0.1243, 0.6759, 0.6552], ["K", "8c", 0.2261, 0.1892, 0.4438], ["K", "8c", 0.2416, 0.0563, 0.0362], ["Sn", "8c", 0.1088, 0.5685, 0.8507], ["O", "8c", 0.041, 0.5928, 0.1559], ["O", "8c", 0.0439, 0.149, 0.5668], ["O", "8c", 0.1254, 0.0191, 0.9017]], "relaxed_in": "r²SCAN", "before_relaxation": {"source": "a calculated one from the Materials Project", "space_group": "Pbca", "cell": {"a": 6.479, "b": 11.225, "c": 18.877}, "sites": [["K", "8c", 0.0465, 0.1132, 0.2031], ["K", "8c", 0.125, 0.6755, 0.6549], ["K", "8c", 0.227, 0.1892, 0.4439], ["K", "8c", 0.2426, 0.0565, 0.0362], ["Sn", "8c", 0.1097, 0.5683, 0.8504], ["O", "8c", 0.0402, 0.5934, 0.156], ["O", "8c", 0.0431, 0.1485, 0.5666], ["O", "8c", 0.1244, 0.0187, 0.9017]]}}, "notes_on_the_results": {"notes": ["Another structure of this formula, one built by analogy with a form of Na₄SnO₃, in space group Cc, lies 3 meV per atom above the crystal, which counts as a tie, and its volume is about 7% larger.", "The relaxed crystal is itself among the listed phases, one from the Materials Project, and the Materials Project or the COD lists a sample in its space group.", "No moments survive from a start with parallel spins.", "The band gap is direct, at Γ."]}, "run_times": {"relaxation_and_ground_state": ["The learned potential PET-MAD, first guess at the structure, which DFT may not use (64 atoms): 13 s on 4 vCPUs (Intel Xeon).", "r²SCAN single point, 2 runs (64 atoms): 24 s (8 k-points, spin-polarised) and 26 s (30 k-points) on 16 vCPUs (AMD EPYC).", "r²SCAN single point (64 atoms, 6 k-points): 31 s on 4 vCPUs (AMD EPYC).", "r²SCAN relaxation (64 atoms, 8 k-points, 4 steps): 17 s on 16 vCPUs (AMD EPYC).", "r²SCAN single point with band energies, 2 runs (64 atoms, 8 k-points): 18 s (bands at 4 k-points) and 48 s (bands at 28 k-points) on 16 vCPUs (AMD EPYC).", "r²SCAN+SOC single point with band energies (64 atoms, 6 k-points, bands at 12 k-points): 84 s on 16 vCPUs (Intel Xeon).", "Together these used 61 vCPU-minutes."]}}